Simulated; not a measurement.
{"formula": "MgMn5Ti(PO4)6", "space_group": "P1", "property": "effective masses", "method": {"name": "r²SCAN+U without spin–orbit coupling or phonons, as the bare bands' conductivity masses, averaged over each edge's carriers at 300 K", "program": "The DFT code and BoltzTraP2 26.3.1"}, "notes": ["A carrier's mass is the harmonic mean over directions.", "The distance to the next band is the least at one k-point, among the states within 0.1 eV of the edge.", "A density-of-states mass is that of one band with both spins which would hold as many carriers.", "The moments are held in their order, which a real crystal may have lost at 300 K. Another order, even of nearly the same energy, can halve or double a heavy mass.", "Values are capped at 50 mₑ. A heavier mass is only rough, and the interpolation's noise can make it far too light.", "These masses can depend strongly on the U, and with the same U two codes differed by a quarter in one of our tests. Real carriers in such a crystal may hop as small polarons, which are left out.", "Coordinates of k are in the reciprocal axes of the conventional cell.", "The remaining notes are on the crystal's structure and ground state.", "In our tests on oxides of divalent Mn or Ni, the gap in r²SCAN with a U was mostly too narrow, by up to 1.8 eV.", "r²SCAN+U can choose the wrong magnetic order, or give one to a crystal that really has none."], "caution": "Some of these results are doubtful; see the notes after them.", "structure": {"cell": {"a": 8.39, "b": 8.567, "c": 8.632, "alpha": 60.4, "beta": 60.82, "gamma": 88.99}, "sites": [["Mg", "1a", 0.0042, -0.0015, -0.0046], ["Mn", "1a", 0.2406, 0.3851, 0.4927], ["Mn", "1a", 0.2935, 0.7148, 0.8019], ["Mn", "1a", 0.67, 0.5131, 0.2185], ["Mn", "1a", 0.7216, 0.8552, 0.5467], ["Mn", "1a", 0.8027, 0.2307, 0.7819], ["Ti", "1a", 0.1891, 0.0239, 0.2186], ["P", "1a", 0.4618, 0.1101, 0.7248], ["P", "1a", 0.4939, 0.4222, 0.0068], ["P", "1a", 0.5293, 0.8293, 0.2851], ["P", "1a", 0.9669, 0.6244, 0.3001], ["P", "1a", 0.9952, 0.3297, 0.0043], ["P", "1a", 0.9947, 0.8975, 0.7076], ["O", "1a", 0.0152, 0.3059, 0.8288], ["O", "1a", 0.0365, 0.4733, 0.4211], ["O", "1a", 0.0376, 0.0728, 0.7092], ["O", "1a", 0.0907, 0.7351, 0.0559], ["O", "1a", 0.1758, 0.4709, 0.9053], ["O", "1a", 0.1656, 0.8212, 0.6674], ["O", "1a", 0.2774, 0.0497, 0.9482], ["O", "1a", 0.3197, 0.2574, 0.114], ["O", "1a", 0.3667, 0.9109, 0.2634], ["O", "1a", 0.4389, 0.2764, 0.563], ["O", "1a", 0.4733, 0.4144, 0.1979], ["O", "1a", 0.4638, 0.9492, 0.6894], ["O", "1a", 0.4858, 0.6425, 0.305], ["O", "1a", 0.478, 0.6148, 0.8656], ["O", "1a", 0.5241, 0.7935, 0.4782], ["O", "1a", 0.6397, 0.1441, 0.7182], ["O", "1a", 0.6774, 0.4025, 0.8688], ["O", "1a", 0.7236, 0.9662, 0.0878], ["O", "1a", 0.767, 0.5397, 0.3683], ["O", "1a", 0.8144, 0.3667, 0.1294], ["O", "1a", 0.8068, 0.7549, 0.9022], ["O", "1a", 0.9594, 0.782, 0.3461], ["O", "1a", 0.983, 0.1264, 0.1684], ["O", "1a", 0.9862, 0.9634, 0.5066]], "relaxed_in": "r²SCAN+U (U = 1.7 eV on Mn and 1.4 eV on Ti)", "starting_structure": "a calculated one from the Materials Project"}, "values": {"electron_mass_mₑ": 13, "electron_masses_by_direction_mₑ": {"at 3° from [1−10]": 5.6, "at 8° from [111]": 23, "at 19° from [11−1]": "over 50"}, "electron_density_of_states_mass_mₑ": 7.8, "effective_density_of_conduction_states_at_300_K_per_cm3": 5.4e+20, "conduction_bottom_at": "zone-boundary point k = (0, 0, 0.5)", "distance_to_the_next_conduction_band_of_its_spin_eV": 0.92, "distance_to_the_conduction_bottom_of_the_other_spin_eV": 0.53, "hole_mass_mₑ": 13, "hole_masses_by_direction_mₑ": {"at 10° from b": 6.8, "at 15° from [1−11]": 18, "at 16° from the normal to the bc plane": 48}, "hole_density_of_states_mass_mₑ": 6.5, "effective_density_of_valence_states_at_300_K_per_cm3": 4.1e+20, "valence_top_at": "zone-boundary point k = (0.5, −0.5, 0)", "distance_to_the_next_valence_band_of_its_spin_eV": 0.45, "distance_to_the_valence_top_of_the_other_spin_eV": 0.58}, "ground_state": {"method": "r²SCAN+U", "program": "dft", "energy_above_hull_meV_per_atom": 53, "magnetic_order": "ferrimagnetic", "kind_of_order_is_decided_in_this_method": false}, "notes_on_the_results": {"notes": ["Electrons, whose edge lies at the zone-boundary point k = (0, 0, 0.5): 5.63 mₑ at 3° from [1−10], 22.8 at 8° from [111] and 70 at 19° from [11−1], with a harmonic mean of 12.7. Their density-of-states mass, that of one band with both spins which would hold as many carriers as all their valleys do, is 7.76 mₑ. At the edge's own wavevector, the next band of its spin lies 1.02 eV higher. Among the states within 0.1 eV of the edge, that vertical distance falls to about 0.92 eV. The other spin's edge lies about 0.53 eV higher.", "The gap of these bands, 0.72 eV, is well under HSE06's, 2.03, but HSE06 can overstate the gaps of such compounds, so either may be the nearer.", "The remaining notes are on the crystal's structure and ground state.", "The magnetic order is undecided, since the lowest states are too close to rank with confidence."], "on_the_method": {"known_error": "We have no test on magnets or on bands as narrow as its electrons' and holes', whose masses depend strongly on the functional and the U, and whose real carriers often hop as small polarons."}}, "run_times": {"this_property": ["r²SCAN+U single point with band energies, 5 runs (37 atoms, 126 k-points, spin-polarised): from 95 s (bands at 1 k-point) to 7.8 min (bands at 320 k-points) on 16 vCPUs (AMD EPYC), summing to 21 min.", "BoltzTraP2, band interpolation and Boltzmann transport (37 atoms, 2 bands, 318 irreducible k-points): 2 s on 4 vCPUs (AMD EPYC).", "Together these used 5.7 vCPU-hours."]}}